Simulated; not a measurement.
{"formula": "AgBi2SnS5", "space_group": "Cmc2_1", "property": "orbital make-up of the electronic states", "method": {"name": "r²SCAN+rVV10, with Löwdin's projections of the states", "program": "our DFT code", "known_error": "In our tests on 61 crystals, our DFT code and VASP agreed within 0.05 eV on a centre and 1 point on a share nine times in ten, but another choice of orbitals often changes a share by 10 to 60% of itself, and typically moves a centre by 0.1 eV, or by 0.3 for an early metal's d and 0.7 for a metal's p."}, "notes": ["Our DFT code projects the states on free atoms' orbitals, made orthogonal by Löwdin's method, and our own script averages over energy, so counts and shares are approximate.", "A shell's centre is the mean energy of the middle 80% of its filled states, over all its element's atoms, and its marks are the means around their 10% and 90% points. Its count includes its share of the bonds, so a formally empty shell has one too.", "Energies are from the Fermi level, and states are counted down to −12 eV, or −17 for Bi 6s, Bi 6p, Sn 5s, Sn 5p and S 3p. A shell may have gaps between its marks, so its centre is a mean and needn't be a level. Weight in a distant band can pull a mark far out, and the centre too.", "Densities of states are of both spins, and are converged to about 5%, except beside narrow peaks and in dips. Those at the Fermi level are averaged over about 0.1 eV, so beside a steep edge they take in its tail.", "The rest of the states lies in shells that aren't named, such as most elements' outer s, or in no orbital, as between the atoms. Most metals' empty p shells aren't projected on, so their neighbours' counts and shares take in part of that weight.", "These states are calculated without spin–orbit coupling, which would split Bi 6p and Sn 5p.", "The remaining notes are on the crystal's structure and ground state.", "r²SCAN+rVV10 puts Cu's and Ag's filled d levels too high, so such a compound's gap is typically 0.6 to 1.1 eV too narrow, and can close."], "values": {"filled_shells": {"Ag 4d": {"electrons_per_atom": 9.8, "centre_eV": -3.71, "lower_mark_eV": -5.0, "upper_mark_eV": -1.8}, "Bi 6s": {"electrons_per_atom": 1.9, "centre_eV": -10.94, "lower_mark_eV": -14.6, "upper_mark_eV": -4.6}, "Bi 6p": {"electrons_per_atom": 2.2, "centre_eV": null, "lower_mark_eV": null, "upper_mark_eV": -1.9}, "Sn 5s": {"electrons_per_atom": 1.5, "centre_eV": -6.82, "lower_mark_eV": -12.7, "upper_mark_eV": -0.4}, "Sn 5p": {"electrons_per_atom": 1.9, "centre_eV": null, "lower_mark_eV": null, "upper_mark_eV": -2.0}, "S 3p": {"electrons_per_atom": 4.7, "centre_eV": -3.32, "lower_mark_eV": -6.1, "upper_mark_eV": -1.3}}, "states_at_the_fermi_level_per_eV_per_atom": 0.27, "mean_states_per_eV_per_atom_in_ranges_from_the_fermi_level": {"−1.5 to 0 eV": 0.35, "−0.3 to 0 eV": 0.3, "0 to 0.3 eV": 0.3, "0 to 1.5 eV": 0.21}, "shares_at_the_fermi_level_percent": {"S 3p": 47, "Sn 5s": 22, "Bi 6p": 15, "Sn 5p": 7, "Ag 4d": 3, "the rest": 6}, "states_at_the_fermi_level_per_eV_per_atom_of_its_element": {"Ag 4d": 0.071, "Bi 6s": 0.004, "Bi 6p": 0.18, "Sn 5s": 0.54, "Sn 5p": 0.18, "S 3p": 0.23}}, "structure": {"cell": {"a": 3.863, "b": 16.663, "c": 13.317}, "sites": [["Ag", "4a", 0, 0.0553, 0], ["Bi", "4a", 0, 0.3672, 0.1877], ["Bi", "4a", 0, 0.4206, 0.7909], ["Sn", "4a", 0, 0.268, 0.4353], ["S", "4a", 0, 0.0021, 0.6684], ["S", "4a", 0, 0.1149, 0.4323], ["S", "4a", 0, 0.2154, 0.0606], ["S", "4a", 0, 0.2304, 0.7722], ["S", "4a", 0, 0.4343, 0.3748]], "relaxed_in": "r²SCAN+rVV10", "starting_structure": "a calculated one from the Alexandria database"}, "ground_state": {"method": "r²SCAN+rVV10", "program": "our DFT code", "energy_above_hull_meV_per_atom": 96, "magnetic_order": "none"}, "notes_on_the_results": {"notes": ["Part of Bi 6p lies far down, among the s bands, which pull its lower mark down to −12.7 eV, and can pull its centre too, which comes out at −4.98 eV, so neither is given as a value.", "Part of Sn 5p lies far down, among the s bands, which pull its lower mark down to −13.7 eV, and can pull its centre too, which comes out at −6.07 eV, so neither is given as a value.", "Within 1.5 eV of the Fermi level the density of states, per eV and atom and averaged over about 0.1 eV, is highest (0.72) at −1.15 eV. Within 1.5 eV of the Fermi level it is lowest (0.005) at +0.70 eV."]}, "run_times": {"this_property": ["Our DFT code, r²SCAN+rVV10 single point with density of states (18 atoms, 300 k-points, 1,620-point k-mesh for the density of states): 2.4 min on 16 vCPUs (AMD EPYC)."]}}